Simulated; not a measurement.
{"formula": "K3Tl3HgBr8", "space_group": "R-3m", "property": "effective masses", "method": {"name": "r²SCAN+rVV10 without spin–orbit coupling or phonons, as the bare bands' conductivity masses, averaged over each edge's carriers at 300 K", "program": "The DFT code and BoltzTraP2 26.3.1", "known_error": "In our tests against HSE06 with spin–orbit coupling, r²SCAN's mean masses were 8% off for the electrons of 12 semiconductors and 13% off for the holes of nine, which were mostly too light."}, "notes": ["A carrier's mass is the harmonic mean over directions.", "The distance to the next band is the least at one k-point, among the states within 0.1 eV of the edge.", "Spin–orbit coupling on its heavy atoms can change the masses markedly.", "Coordinates of k are in the reciprocal axes of the conventional cell.", "The remaining notes are on the crystal's structure and ground state.", "Without spin–orbit coupling, the gap in r²SCAN+rVV10 of a halide of Tl or Pb is typically about 10% too narrow."], "structure": {"cell": {"a": 9.161, "c": 22.914}, "sites": [["K", "9d", 0.5, 0, 0.5], ["Tl", "9e", 0.5, 0, 0], ["Hg", "3b", 0, 0, 0.5], ["Br", "6c", 0, 0, 0.2474], ["Br", "18h", 0.1469, 0.8531, 0.5719]], "relaxed_in": "r²SCAN+rVV10", "starting_structure": "a calculated one from the Alexandria database"}, "values": {"electron_mass_mₑ": 1.1, "electron_masses_by_direction_mₑ": {"in the ab plane": 0.97, "along c": 1.3}, "electron_density_of_states_mass_mₑ": 1.0, "effective_density_of_conduction_states_at_300_K_per_cm3": 2.5e+19, "conduction_bottom_at": "Γ", "distance_to_the_next_conduction_band_eV": 1.56, "hole_mass_mₑ": 1.3, "hole_masses_by_direction_mₑ": {"in the ab plane": 2.7, "along c": 0.67}, "hole_density_of_states_mass_mₑ": 1.5, "effective_density_of_valence_states_at_300_K_per_cm3": 4.5e+19, "valence_top_at": "zone-boundary point k = (0, 0, 1.5)", "distance_to_the_next_valence_band_eV": 0.1}, "ground_state": {"method": "r²SCAN+rVV10", "program": "dft", "energy_above_hull_meV_per_atom": 49, "magnetic_order": "none"}, "run_times": {"this_property": ["r²SCAN+rVV10 single point with band energies, 5 runs (15 atoms, 16 k-points): from 9 s (bands at 16 k-points) to 37 s (bands at 320 k-points) on 16 vCPUs (Intel Xeon), summing to 2.2 min.", "BoltzTraP2, band interpolation and Boltzmann transport (15 atoms, 5 bands, 283 irreducible k-points): 3 s on 4 vCPUs (AMD EPYC).", "Together these used 35 vCPU-minutes."]}}